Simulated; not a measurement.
{"material": "amorphous Ta₄₇Bi₁₉Hf₁₈Ti₁₆ oxide", "nominal_atomic_percent": {"Bi": 6.05, "Hf": 5.73, "O": 68.15, "Ta": 14.97, "Ti": 5.1}, "how_its_cells_were_made": "The learned potential PET-MAD-S 1.6 cooled 6 melts of about 100 atoms (starting temperature 4200 to 4400 K) at 92 to 96 K/ps, with its pressure corrected to DFT's, to 45% of their starting temperature, and then to 300 K in a few ps. VASP, in r²SCAN+rVV10 without spin, then relaxed each glass's atoms and volume at 0 K. Springs kept the hot anions from pairing. So fast a quench leaves more disorder than a real glass has, and the composition may really crystallise or unmix.", "cell": "Number 5 of 6. One cell's values scatter about the glass's.", "atoms_in_the_cell": {"Bi": 6, "Hf": 6, "O": 66, "Ta": 14, "Ti": 5}, "structure": {"method": "A learned potential's quench, last relaxed in r²SCAN+rVV10 by our DFT code.", "cubic_cell_side_angstrom": 10.867, "positions_angstrom": {"Bi": [[7.01, 9.31, 3.01], [5.37, 6.18, 1.17], [5.17, 4.33, 4.77], [1.2, 9.09, 7.02], [10.22, 3.01, 8.19], [2.4, 2.08, 5.96]], "Hf": [[7.19, 1.1, 0.3], [4.2, 10.44, 0.65], [5.22, 1.45, 3.19], [0.25, 0.67, 1.24], [8.87, 9.47, 6.02], [6.85, 1.28, 7.79]], "O": [[2.71, 0.04, 6.87], [0.39, 4.87, 6.14], [9.0, 5.39, 5.23], [10.82, 3.64, 10.09], [10.51, 1.01, 8.71], [8.74, 8.81, 10.46], [5.04, 7.92, 2.64], [7.74, 0.11, 9.28], [0.19, 10.1, 2.96], [8.79, 5.18, 8.01], [2.0, 10.27, 1.33], [6.37, 4.8, 2.7], [3.35, 9.37, 4.72], [7.18, 1.33, 2.38], [4.19, 1.45, 5.11], [3.4, 5.7, 2.96], [6.24, 3.15, 6.93], [3.42, 8.52, 0.43], [5.84, 10.63, 4.37], [10.27, 8.03, 5.14], [1.32, 5.04, 1.19], [7.35, 8.38, 4.92], [7.53, 3.13, 0.67], [0.11, 6.06, 3.46], [1.57, 0.82, 4.2], [1.92, 8.24, 3.11], [3.98, 3.14, 3.17], [3.5, 2.26, 8.44], [8.77, 10.5, 4.19], [2.34, 6.81, 5.33], [0.22, 7.83, 1.19], [3.24, 0.88, 10.32], [9.24, 4.09, 2.91], [3.53, 3.94, 0.44], [0.41, 6.9, 7.49], [1.34, 3.75, 3.74], [5.14, 6.92, 9.88], [3.9, 10.83, 2.65], [0.22, 10.02, 10.58], [2.19, 9.48, 8.99], [10.71, 10.59, 5.89], [1.63, 2.19, 1.45], [8.12, 2.8, 8.6], [7.44, 6.55, 0.75], [10.13, 2.51, 5.11], [5.87, 1.57, 9.63], [4.99, 1.74, 1.04], [10.0, 9.31, 7.93], [4.61, 9.71, 9.4], [6.56, 2.76, 4.16], [5.59, 4.14, 9.52], [1.94, 7.08, 10.09], [5.28, 8.87, 6.66], [3.2, 4.3, 6.19], [9.04, 7.93, 2.5], [1.79, 4.85, 8.64], [6.17, 10.26, 0.87], [8.25, 7.65, 7.01], [3.22, 7.05, 7.75], [5.1, 0.41, 7.37], [10.09, 1.62, 2.61], [7.93, 0.18, 6.66], [9.25, 0.67, 0.33], [5.07, 6.76, 5.0], [10.07, 6.22, 10.28], [6.29, 5.85, 7.16]], "Ta": [[4.34, 2.66, 10.13], [9.55, 10.43, 9.42], [9.59, 6.33, 6.75], [0.86, 5.31, 10.28], [3.73, 7.93, 9.37], [6.87, 4.38, 8.17], [10.32, 0.73, 4.27], [10.81, 7.85, 3.3], [3.55, 7.29, 3.88], [2.42, 3.72, 2.12], [7.58, 3.34, 2.5], [10.47, 4.31, 4.37], [9.09, 7.36, 0.59], [2.11, 5.68, 6.89]], "Ti": [[2.27, 10.2, 3.31], [3.56, 0.21, 8.56], [4.62, 10.41, 5.73], [6.3, 7.5, 6.18], [1.49, 8.73, 0.18]]}}, "density": {"method": "The volume that VASP's r²SCAN+rVV10 gave after the learned potential's quench.", "known_error": "It was 4% from the measured density (root mean square) in 45 oxide glasses and dense films.", "g_per_cm3": 7.96}, "thermal_conductivity": {"method": "Calculated by the harmonic theory of Allen and Feldman, in r²SCAN+rVV10 without spin, by our plane-wave PAW DFT code. That relaxed the cell's atoms again at its volume, to 0.003 eV/Å, and found its force constants by perturbation theory, at 500 eV and Γ. They were interpolated to 4×4×4 wavevectors, with the long-ranged forces of the Born charges. A mode's diffusivity sums its couplings to the others by the heat flux, and we gave that sum's delta function a Gaussian's standard deviation of 1.1 meV, which is four spacings of the lower half of the modes. The modes have Bose–Einstein statistics, and the structure is frozen at every temperature. Anharmonicity, the long free paths of sound waves, any electrons' heat and a film's interfaces are left out.", "known_error": "It usually reads low, and it failed its check on films. For about 55 bulk oxide glasses at room temperature, it gave a median 0.8 of the measured value, and 0.65 to 1.1 for eight in ten. About a quarter of those were measured as diffusivities, which we multiplied by our own heat capacities. For 19 oxide and nitride films the median was 0.8 too, but that range was 0.5 to 1.6, and it predicted the changes between one laboratory's films no better than assuming none. In–Zn and In–Ga–Zn oxides read 0.45 to 0.75, and no oxide of Hf or Zr could be checked. Other temperatures are nearly unchecked, and the cold values can be much lower still, as Si₃N₄'s was at 100 K.", "at_300_k_w_per_m_k": 0.685, "along_x_y_and_z_at_300_k_w_per_m_k": [0.646, 0.715, 0.693], "by_temperature_w_per_m_k": {"100 K": 0.324, "150 K": 0.453, "200 K": 0.554, "250 K": 0.629, "300 K": 0.685, "400 K": 0.756, "500 K": 0.796, "600 K": 0.821}}, "dielectric_response": {"method": "Perturbation theory in r²SCAN+rVV10 by our DFT code, on a shifted 2×2×2 mesh, with the ions' part from the harmonic modes at Γ. One soft mode can dominate that part in a cell.", "known_error": "These weren't themselves checked against measurements. In 356 oxide cells both constants were a median 2% above those of a method in VASP, whose static constant erred by about 25% against measured oxides. That one was 1.6 to 1.8 times too high for five of nine films with much La or Zr, and only 0.4 to 0.6 of the four highest measured constants, those of Nb₂O₅, SrTa₂O₆, LaLuO₃ and a bismuth borate.", "electronic_dielectric_constant": 4.86, "static_dielectric_constant": 30.1, "mean_born_charges_e": {"Bi": 4.61, "Hf": 5.09, "O": -2.58, "Ta": 6.25, "Ti": 4.91}}, "run_times": ["r²SCAN+rVV10 relaxation, perturbation theory with a field and Allen–Feldman sums in our DFT code (97 atoms): 593 s on 16 vCPUs (AMD EPYC)."]}